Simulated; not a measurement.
{"property": "segregation of a dopant, solute or vacancy to a planar fault", "host": "Ag", "host_structure": "fcc", "fault": "coherent twin boundary on (1 1 1)", "guest": "Bi on a site of Ag", "series": ["Guests on sites of Ag at the coherent twin boundary on (1 1 1) in fcc Ag"], "definition": "A segregation energy is that of the cell with the guest at a site, less that with it at the reference, 7.1 Å from the fault's middle. A negative one means that the fault binds the guest.", "method": "r²SCAN in VASP 6.6.1, with plane waves and PAW, in a fixed periodic cell of 168 sites, in which the faults lie 17 Å apart and the guest 10.1 Å from its images. The learned potential PET-MAD, which knows no charge, relaxed 12 starts, with the guest or its neighbours pushed off each site. r²SCAN relaxed every atom, from each ideal site, with no shake to break a start's symmetry. It took the PAW files Ag and Bi_d, and our own optimiser moved the atoms. Any Bader charges are critic2's, on VASP's grid, and any moments are within the PAW spheres. The plane waves had a cutoff of 350 eV, with Gaussian smearing of 0.2 eV, and energies are taken to zero width. It was relaxed on 4×4×1 k-points, and its energy is on 6×6×2. Each final structure was run with and without spin, on the coarser mesh, and the lower state kept. PBEsol and RPBE repeated the main sites as single points on r²SCAN's structures, at 350 and 350 eV. The structures were scaled by 0.987 for PBEsol and 1.026 for RPBE, which brings the pure host to that functional's own volume. There is no spin–orbit coupling, and no vibration or temperature. Neighbours are listed out to 3.54 Å, or to 1.22 times the nearest one's distance if that is more. The clean fault's and the perfect crystal's values are from smaller cells, with their own meshes and cutoffs.", "known_errors": "No segregation energy has been checked directly. The changes that they imply in an intrinsic fault's energy missed their check against four measured alloys of Cu and Ag, with 5 to 10% of solute: all fell, as measured, but the median error was 75% (8 mJ/m²), and the three of Cu fell too far. Wider or longer cells, or denser k-meshes, moved the energies of ten substitutional solutes in nonmagnetic elemental metals by 0.005 eV (5%) on average, and at most by 0.02. Larger cells weren't tried in compounds. A search with three times the starts and no symmetry changed one of 13 cases drawn at random, none of them an interstitial, by over 0.01 eV. That was Ni in TiN, by 0.06, which can leave its site in several directions. A metal's expansion is an estimate, corrected by the finer mesh's stress and a guessed stiffness, and can differ by 0.05 Å from its relaxed structure's. Any checks and tests that are quoted were made in another program, our DFT code, on like cells. On six nonmagnetic solutes in metals, the two programs' segregation energies differed on average by 0.005 eV (6%) in r²SCAN, and 0.006 (9%) in PBEsol and RPBE.", "segregation_energy_on_the_site_nearest_the_fault's_middle_eV": {"r2SCAN": -0.028, "PBEsol": -0.043, "RPBE": -0.018}, "agreement": "The methods agree on the sign. They span 0.025, or 84% of their mean size.", "sites": [{"height_ang": 0.0, "segregation_energy_eV": {"r2SCAN": -0.028, "PBEsol": -0.043, "RPBE": -0.018}, "r2SCAN": {"without_the_guest": {"stacking": "hexagonal", "neighbours_ang": "6 Ag at 2.904, 6 Ag at 2.909"}, "neighbours_ang": "6 Ag at 2.981, 6 Ag at 3.005", "move_off_the_site_ang": 0.0, "bader_charge_e": 0.2, "segregation_on_the_coarser_mesh_eV": -0.021}}, {"height_ang": -2.38, "segregation_energy_eV": {"r2SCAN": -0.016, "PBEsol": -0.031, "RPBE": -0.009}, "r2SCAN": {"without_the_guest": {"stacking": "cubic", "neighbours_ang": "9 Ag at 2.904, 3 Ag at 2.909"}, "neighbours_ang": "6 Ag at 2.980, 6 Ag at 3.003", "move_off_the_site_ang": 0.0, "bader_charge_e": 0.2, "segregation_on_the_coarser_mesh_eV": -0.007}}, {"height_ang": -4.75, "segregation_energy_eV": {"r2SCAN": -0.001}, "r2SCAN": {"without_the_guest": {"stacking": "cubic", "neighbours_ang": "12 Ag at 2.905"}, "neighbours_ang": "6 Ag at 2.981, 6 Ag at 3.002", "move_off_the_site_ang": 0.0, "bader_charge_e": 0.2, "segregation_on_the_coarser_mesh_eV": 0.004}}, {"height_ang": -7.12, "role": "the reference", "stands_at_eV": 0.0, "r2SCAN": {"without_the_guest": {"stacking": "cubic", "neighbours_ang": "12 Ag at 2.905"}, "neighbours_ang": "6 Ag at 2.981, 6 Ag at 3.002", "move_off_the_site_ang": 0.0, "bader_charge_e": 0.2}}], "clean_fault_r2SCAN": {"energy_mJ_per_m2": 9.3, "expansion_along_the_normal_ang": 0.01, "volume_for_each_site_ang3": 17.33}, "perfect_crystal_r2SCAN": {"space_group": "Fm-3m (225)", "unstrained_cell_to_which_the_indices_refer": {"a_ang": 4.106, "b_ang": 4.106, "c_ang": 4.106, "alpha": 90.0, "beta": 90.0, "gamma": 90.0}, "bulk_modulus_at_fixed_shape_and_sites_GPa": 103}, "structures_r2SCAN": {"about": "The atoms are those nearest the guest, in Å from it, with z along the fault's normal.", "cell_ang": [[8.711, -5.029, 0.0], [0.0, 10.058, 0.0], [0.0, 0.0, 33.229]], "at_a_height_of_0.0_ang": ["Bi 0.000 0.000 0.000", "Ag 1.503 2.574 0.000", "Ag 2.981 0.014 0.000", "Ag -1.478 -2.589 0.000", "Ag 1.478 -2.589 0.000", "Ag -2.981 0.014 0.000", "Ag -1.503 2.574 0.000", "Ag 1.490 0.860 -2.463", "Ag 1.490 0.860 2.463", "Ag 0.000 -1.721 -2.463", "Ag 0.000 -1.721 2.463", "Ag -1.490 0.860 -2.463", "Ag -1.490 0.860 2.463", "Ag -2.901 -1.675 -2.393", "Ag -2.901 -1.675 2.393", "Ag 2.901 -1.675 -2.393", "Ag 2.901 -1.675 2.393", "Ag 0.000 3.349 -2.393", "Ag 0.000 3.349 2.393", "Ag -4.343 -2.507 0.000", "Ag 0.000 5.014 0.000", "Ag 4.343 -2.507 0.000", "Ag 1.450 -4.206 -2.398", "Ag 1.450 -4.206 2.398", "Ag -2.917 3.359 -2.398", "Ag -2.917 3.359 2.398", "Ag -1.454 -0.839 -4.790", "Ag -1.454 -0.839 4.790", "Ag 1.454 -0.839 -4.790", "Ag 1.454 -0.839 4.790"], "at_the_reference": ["Bi 0.000 0.000 0.000", "Ag 1.491 2.582 0.000", "Ag 2.981 0.000 0.000", "Ag -1.491 -2.582 0.000", "Ag 1.491 -2.582 0.000", "Ag -2.981 0.000 0.000", "Ag -1.491 2.582 0.000", "Ag 1.492 0.861 -2.458", "Ag -1.492 -0.861 2.459", "Ag 1.492 -0.861 2.459", "Ag 0.000 -1.723 -2.458", "Ag 0.000 1.723 2.459", "Ag -1.492 0.861 -2.458", "Ag -2.905 -1.677 -2.394", "Ag 2.905 -1.677 -2.394", "Ag 0.000 3.355 -2.394", "Ag 2.906 1.678 2.396", "Ag 0.000 -3.355 2.396", "Ag -2.906 1.678 2.396", "Ag -4.355 -2.515 0.000", "Ag 0.000 5.029 0.000", "Ag 4.355 -2.515 0.000", "Ag 1.452 -4.203 -2.393", "Ag -2.914 3.359 -2.393", "Ag 2.914 -3.359 2.394", "Ag -1.452 4.203 2.394", "Ag 1.454 0.839 4.785", "Ag -1.454 -0.839 -4.785", "Ag 0.000 -1.679 4.785", "Ag 1.454 -0.839 -4.785"]}, "run_times": ["r²SCAN relaxation of the perfect crystal, in VASP (1 atoms): 360 s on 16 vCPUs (AMD EPYC).", "r²SCAN relaxation of a fault, with single points of it and of the perfect crystal, in VASP (14 atoms): 1,988 s on 32 vCPUs (AMD EPYC).", "a search of a guest's sites and forms on the learned potential PET-MAD (168 atoms): 63 s on 16 vCPUs (AMD EPYC).", "r²SCAN runs of the wide cell without a guest, in VASP, 2 runs (168 atoms): 2,859 to 20,328 s each on 32 vCPUs (AMD EPYC, Intel Xeon).", "r²SCAN relaxation and single point of a guest at one site, in VASP, 4 runs (168 atoms): 13,098 to 20,295 s each on 32 vCPUs (AMD EPYC, Intel Xeon).", "PBEsol search for the perfect crystal's volume, in VASP (1 atoms): 79 s on 16 vCPUs (AMD EPYC).", "PBEsol single points on r²SCAN's structures, in VASP, 3 runs (168 atoms): 5,408 to 8,057 s each on 32 vCPUs (AMD EPYC, Intel Xeon).", "RPBE search for the perfect crystal's volume, in VASP (1 atoms): 108 s on 16 vCPUs (AMD EPYC).", "RPBE single points on r²SCAN's structures, in VASP, 3 runs (168 atoms): 5,572 to 13,048 s each on 32 vCPUs (AMD EPYC, Intel Xeon)."]}